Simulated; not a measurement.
{"formula": "Mo11Cr5", "space_group": "Pm", "property": "magnetic ground state among collinear orders", "method": {"name": "r²SCAN", "program": "dft", "known_error": "On metals of V to Ni other than oxides and halides in our tests, it told rightly whether a magnet has a net moment or is an antiferromagnet in 82 of 96, made strong magnets' net moments 14% too large on average, and gave moments to 13 of 22 that have no magnetic order. Its competing phases and elements may have used any of our builds. Put on one zero, their energies agreed within 0.13 meV per atom in nine of ten, but about one magnetic run in fifty ended in another state."}, "notes": ["The moments are spins alone, and a site's is that within a sphere whose radius is about 0.4 of its atom's shortest bond.", "A label such as Mo1 counts that element's sites, in the structure's order.", "The polarisation is averaged over about 0.1 eV.", "Moments that are too large can reverse the polarisation's sign, as they do in iron.", "r²SCAN puts the magnetic metals Cr, Fe and Co too low in energy beside many of their compounds, so one that has been made can seem unstable, most of all where that element is among its competing phases.", "In our tests r²SCAN made most magnetic metals' net moments too large, a few by over half. A weak moment can be several times too large, and even a large one may not be real."], "caution": "Some of these results are doubtful; see the notes after them.", "structure": {"cell": {"a": 6.179, "b": 6.19, "c": 6.186, "beta": 90.02}, "sites": [["Mo", "1a", 0, 0, 0], ["Mo", "1a", 0, 0, 0.5012], ["Mo", "1a", 0.4986, 0, 1.0001], ["Mo", "1b", 0.4979, 0.5, 0.5011], ["Mo", "1b", 0.4965, 0.5, 1], ["Mo", "2c", 0.2474, 0.2508, 0.2514], ["Mo", "2c", 0.749, 0.2507, 0.2513], ["Mo", "2c", 0.7495, 0.2507, 0.7504], ["Cr", "1a", 0.4977, 0, 0.5022], ["Cr", "1b", 0.9982, 0.5, 1.0003], ["Cr", "1b", 0.9998, 0.5, 0.5038], ["Cr", "2c", 0.2472, 0.2519, 0.7501]], "relaxed_in": "r²SCAN", "starting_structure": "a calculated one from the Alexandria database"}, "values": {"magnetic_order": "ferrimagnetic", "kind_of_order_is_decided_in_this_method": true, "net_moment_μB_per_formula_unit": 0.25, "magnetisation_T": 0.012, "site_moments_μB": {"Mo1": 0.49, "Mo2": 0.47, "Mo3": 0.49, "Mo4": 0.47, "Mo5": 0.49, "Mo6": -0.58, "Mo7": -0.6, "Mo8": -0.58, "Cr1": 2.02, "Cr2": 1.87, "Cr3": 1.94, "Cr4": -2.14}, "spin_polarisation_at_fermi_level_percent": 2, "list_of_orders": [{"order": "the ground state's order (spins opposed in all of the Cr2–Cr4 pairs at 2.61 Å, none of the Cr2–Cr3 pairs at 3.13 Å and none of the Cr1–Cr3 pairs at 4.35 Å)", "energy_meV_per_magnetic_atom": -140}, {"order": "spins opposed in all of the Cr2–Cr4 pairs at 2.61 Å, all of the Cr2–Cr3 pairs at 3.13 Å and all of the Cr1–Cr3 pairs at 4.35 Å (1.0 to 1.6 μB on Cr)", "energy_meV_per_magnetic_atom": -33}, {"order": "spins opposed in all of the Cr2–Cr4 pairs at 2.61 Å, all of the Cr2–Cr3 pairs at 3.13 Å and all of the Cr1–Cr3 pairs at 4.35 Å (1.1 to 1.6 μB on Cr)", "energy_meV_per_magnetic_atom": -33}, {"order": "no moments", "energy_meV_per_magnetic_atom": 0}]}, "ground_state": {"method": "r²SCAN", "program": "dft", "energy_above_hull_meV_per_atom": 119}, "notes_on_the_results": {"notes": ["By their coarse meshes of k-points, the list's energies can be several meV off.", "Spins are opposed in all of the Cr3–Cr4 pairs at 2.65 Å and in all of the Cr2–Cr4 pairs at 2.67 Å.", "This is the lowest state found from 44 collinear starts. The list's distances and energies, per Cr, are from rougher runs with fewer k-points, on the structure relaxed from parallel spins. With the two compared states relaxed and with the full k-points, this state lies 163 meV per Cr below the state without moments. The list leaves out further states, from −33 up.", "By our own fit to the orders' energies, the couplings compete. So a non-collinear order, which this search leaves out, may be lower."]}}